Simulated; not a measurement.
{"formula": "C14H12ClNO", "space_group": "Pc", "property": "spin–orbit splittings at the band edges", "method": {"name": "r²SCAN with spin–orbit coupling", "program": "dft", "known_error": "In our tests on 11 semiconductors with no atom heavier than tellurium, r²SCAN's split-off energies were typically 5% under the measured ones (in Carrier and Wei, arXiv:cond-mat/0403409), while its gaps are usually too narrow, and its spin splittings have had only one test against measurement (Sakano et al., arXiv:1205.3005)."}, "notes": ["The bands, and so the gap, were made self-consistent with spin–orbit coupling, with no atom moved.", "Coordinates of k are in the reciprocal axes of the conventional cell.", "The remaining notes are on the crystal's structure and ground state.", "In a crystal of molecules, the gap in r²SCAN+rVV10 was typically 35 to 45% narrower than by G₀W₀ in our tests."], "values": {"r²SCAN_gap_without_the_coupling_eV": 2.62, "r²SCAN_gap_with_the_coupling_eV": 2.62, "valence_top_at": "zone-boundary point k = (0.5, 0, 0)", "conduction_bottom_at": "near k = (0.42, 0.5, −0.5)", "valence_spin_splitting_meV": 0, "valence_spin_splitting_coefficient_α_eV_Å": "under 0.05", "conduction_spin_splitting_meV": 0}, "structure": {"cell": {"a": 13.714, "b": 6.735, "c": 6.026, "beta": 95.99}, "sites": [["C", "2a", 0, 0.1689, 0], ["C", "2a", 0.0162, 0.3295, 0.4263], ["C", "2a", 0.0917, 0.1874, 0.1189], ["C", "2a", 0.1006, 0.2694, 0.3336], ["C", "2a", 0.2709, 0.3097, 0.3731], ["C", "2a", 0.3652, 0.2864, 0.5005], ["C", "2a", 0.3724, 0.2133, 0.7222], ["C", "2a", 0.4512, 0.322, 0.3997], ["C", "2a", 0.4647, 0.1743, 0.8346], ["C", "2a", 0.5414, 0.2826, 0.5149], ["C", "2a", 0.5489, 0.2086, 0.7321], ["C", "2a", 0.8168, 0.2069, 0.9591], ["C", "2a", 0.9152, 0.2311, 0.0896], ["C", "2a", 0.9251, 0.3122, 0.3042], ["H", "2a", 0.0232, 0.3918, 0.593], ["H", "2a", 0.1562, 0.1321, 0.0495], ["H", "2a", 0.2343, 0.2139, 0.7107], ["H", "2a", 0.2699, 0.3465, 0.196], ["H", "2a", 0.446, 0.3776, 0.2301], ["H", "2a", 0.4694, 0.1147, 1.0022], ["H", "2a", 0.6202, 0.1765, 0.8195], ["H", "2a", 0.7852, 0.061, -0.0105], ["H", "2a", 0.7651, 0.3194, 1.0047], ["H", "2a", 0.8222, 0.2179, 0.78], ["H", "2a", 0.8604, 0.3627, 0.3775], ["H", "2a", 0.9939, 0.1031, 0.8349], ["O", "2a", 0.2923, 0.1798, 0.8249], ["N", "2a", 0.191, 0.2801, 0.4643], ["Cl", "2a", 0.6472, 0.316, 0.3829]], "relaxed_in": "r²SCAN+rVV10", "starting_structure": "a measured one from the Crystallography Open Database"}, "ground_state": {"method": "r²SCAN+rVV10", "program": "dft", "energy_above_hull_meV_per_atom": 226, "magnetic_order": "none"}, "notes_on_the_results": {"notes": ["Without the coupling, the valence edge at the zone-boundary point k = (0.5, 0, 0) has three levels within 290 meV. With it, the second pair of levels there lies 143 meV lower than the first, and the third 290 meV lower. The closest fit to one threefold level has a split-off energy of 4.6 meV. That doesn't count as a value, since unrelated levels can fit so small an energy by chance.", "Without the coupling, the conduction edge isn't a threefold level that lies clear of the other bands, so it gets no split-off energy.", "Spins at the valence edge: the band's two branches lie within 1 meV of each other. Near the zone-boundary point k = (0.5, 0, 0) they have no splitting that is linear in k, or one with a coefficient under 0.05 eV Å.", "Spins at the conduction edge: the band's two branches lie within 1 meV of each other. The edge lies 0.038 Å⁻¹ from the zone-boundary point k = (0.5, 0.5, −0.5), where time reversal makes them meet, and 1.8 meV lower than the band there. That is more than the splitting, so the edge has been moved by something else, and no linear coefficient describes it.", "The remaining notes are on the crystal's structure and ground state.", "Its volume ends 7% smaller than in the measured structure from which it began. The calculation leaves out thermal and zero-point expansion."]}, "run_times": {"this_property": ["r²SCAN single point, 2 runs (58 atoms): 7 s (24 k-points) and 26 s (72 k-points) on 16 vCPUs.", "r²SCAN single point with band energies, 2 runs (58 atoms, 24 k-points): 17 s (bands at 21 k-points) and 35 s (bands at 57 k-points) on 16 vCPUs (AMD EPYC).", "r²SCAN+SOC single point with band energies (58 atoms, 24 k-points, with a search for the band edges over many further k-points): 2.5 min on 16 vCPUs (Intel Xeon).", "Together these used 62 vCPU-minutes."]}}